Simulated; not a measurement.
{"formula": "Cs2NpBr6", "space_group": "Fm-3m", "property": "a calculation that gave no result", "of": {"calculation": "the phonons' Boltzmann equation", "settings": {"functional": "r2SCAN", "temperature": 300, "grain": 100}}, "method": {"name": "the phonons' Boltzmann equation, for the crystal as relaxed in r²SCAN+rVV10", "program": "dft"}, "notes": ["The remaining notes are on the crystal's structure and ground state.", "A partly filled 5f shell has several states in r²SCAN, and a calculation can end in one that is up to 0.1 eV per atom above the lowest, with another gap and another ranking of the magnetic orders. An order of the 5f electrons can distort a crystal far more here than it really does: in our tests it strained a cubic one by 3.5%.", "The ground state's moments on neptunium are the spins alone, without the orbital moments that spin–orbit coupling brings. The real moments on neptunium, and their order, may be quite different, or they may vanish.", "r²SCAN puts the filled 5f levels of neptunium too high and the empty ones too low, so the real gap may be much wider than r²SCAN's, as it was by 1.5 to 2 eV in our tests of three dioxides.", "r²SCAN+rVV10 can choose the wrong magnetic order, or give one to a crystal that really has none."], "structure": {"cell": {"a": 10.974}, "sites": [["Cs", "8c", 0.25, 0.25, 0.25], ["Np", "4a", 0, 0, 0], ["Br", "24e", 0.2512, 0, 0]], "relaxed_in": "r²SCAN+rVV10", "starting_structure": "a calculated one from the Materials Project"}, "ground_state": {"method": "r²SCAN+rVV10", "program": "dft", "energy_above_hull_meV_per_atom": 0, "magnetic_order": "antiferromagnetic"}, "notes_on_the_results": {"notes": ["The conductivity isn't settled, since in 1 of the first 2 pairs of displaced supercells the electrons settled with other magnetic moments than the crystal's at rest.", "The remaining notes are on the crystal's structure and ground state.", "The crystal's relaxation began in space group I4/mmm with 9 atoms in the primitive cell, and ended within 0.03 Å of the higher symmetry of space group Fm-3m.", "The spins lie 7.8 Å or more apart and hardly couple, so they would be paramagnetic at all but the lowest temperatures."]}, "run_times": {"this_calculation": ["Drawing of randomly displaced supercells: 1 s on 4 vCPUs (AMD EPYC).", "r²SCAN+rVV10 single point, with its SCF unconverged, 2 runs (90 atoms, 4 k-points, spin-polarised): 35 to 38 min each on 16 vCPUs (AMD EPYC).", "r²SCAN+rVV10 single point, 2 runs (90 atoms, 4 k-points, spin-polarised): 77 min to 4.5 h each on 32 vCPUs (AMD EPYC).", "r²SCAN+rVV10 single point, 2 runs (54 atoms, 4 k-points, spin-polarised): 18 to 23 min each on 16 vCPUs (AMD EPYC).", "Together these used 217 vCPU-hours."]}}